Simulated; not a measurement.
{"formula": "Ti5Pt6Al", "space_group": "Cmmm", "property": "a calculation that gave no result", "of": {"calculation": "magnetocrystalline anisotropy", "settings": {"functional": "r2SCAN", "self-consistent": false}}, "method": {"name": "magnetocrystalline anisotropy, for the crystal as relaxed in r²SCAN", "program": "dft"}, "notes": ["The remaining notes are on the crystal's structure and ground state.", "r²SCAN can give a metal moments that are too large, or that the real one lacks, and can choose the wrong order."], "structure": {"cell": {"a": 3.98, "b": 11.97, "c": 7.674}, "sites": [["Ti", "2a", 0, 0, 0], ["Ti", "4i", 0, 0.3319, 0], ["Ti", "4j", 0, 0.3318, 0.5], ["Pt", "4l", 0, 0.5, 0.2561], ["Pt", "8n", 0, 0.1667, 0.2502], ["Al", "2d", 0, 0, 0.5]], "relaxed_in": "r²SCAN", "starting_structure": "a calculated one from the Alexandria database"}, "ground_state": {"method": "r²SCAN", "program": "dft", "energy_above_hull_meV_per_atom": 28, "magnetic_order": "ferrimagnetic"}, "notes_on_the_results": {"notes": ["The anisotropy is not settled, since the spins' response to spin–orbit coupling could not be solved."]}, "run_times": {"this_calculation": ["r²SCAN single point with force-theorem magnetic anisotropy, stopped by an error (12 atoms, 300 k-points, spin-polarised): 43 s on 16 vCPUs (AMD EPYC)."]}}